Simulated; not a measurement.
{"material": "monolayer GaSe on Ga(010)", "family": "contacts to monolayer semiconductors", "design": {"channel": "GaSe", "contact": "Ga", "face": null}, "system": "monolayer GaSe on Ga(010)", "channel": "GaSe", "contact": "Ga", "contact_structure": "α-gallium", "contact_face": "(010)", "method": "One unstrained sheet on a slab of the contact, relaxed in r²SCAN+rVV10 by our DFT code, with 0.1 eV of Gaussian smearing, from a structure that the learned potential PET-MAD had chosen and relaxed. The Fermi level and the electrostatic potential are from r²SCAN+rVV10 single points in our DFT code. The work of separation is from r²SCAN+rVV10 single points on the whole and its two parts, in our DFT code. The free sheet's HSE06 band edges, from our DFT code, with corrections for spin–orbit coupling and the k-mesh from r²SCAN+rVV10 in VASP 6.6.1 (our patched build), are placed by the electrostatic potential at the sheet's innermost atoms. The values are the cells' weighted mean. The contact's top face has distorted and its underside hasn't, so the change in the vacuum level is counted from that top face, with the sheet removed and the contact's atoms left in place. That face's work function is from a single point on each bare slab, in r²SCAN+rVV10 in our DFT code, and wasn't checked against experiment.", "check_against_measurements": {"summary": "Against published spectra of 18 monolayers on clean conductors (such as those of Bruix et al.), hole barriers were 0.20 eV off (root mean square, and 0.64 at worst), and the change from one channel to another 0.13 eV off, while three monolayer transistors' electron barriers (Xing et al. and Liu et al.) were 0.16 to 0.63 eV under the calculated ones. The change from one contact to another is much less sure: in those spectra it was 0.23 eV off, no better than predicting no change (0.20), and in devices, mostly of thicker flakes that were calculated as one sheet, it was 0.34 eV off against 0.42, a gain that rests on one laboratory's series, with only 5 of 14 large calculated changes measured at half their size or more. One more measured contact gave no result, as its relaxation didn't settle. A later comparison, with one spectrum each of MoSSe, WSSe, PtTe₂, phosphorene, arsenene and PbI₂ (such as that of Sakano et al.), was worse: their hole barriers were 0.38 eV off (0.73 for phosphorene), and a change of channel 0.41 eV, against 0.73 for predicting none. Beyond those, only the dichalcogenides of Mo and W, PtSe₂, InSe and GaSe were compared. The other properties, the metallic compounds and most of the other contacts weren't.", "properties": {"electron barrier": {"bar": "missed, with an error of 0.23 eV in a change of contact in spectra, against 0.20 for predicting no change, though it met the bar in devices and, over all the spectra, for a change of channel", "least_change_taken_as_resolved": "0.45 eV"}, "hole barrier": {"bar": "missed, with an error of 0.23 eV in a change of contact in spectra, against 0.20 for predicting no change, though it met the bar in devices and, over all the spectra, for a change of channel", "least_change_taken_as_resolved": "0.45 eV"}}, "failed": {"a barrier's change between two contacts, against spectra": "an error in a change of 0.23 eV, against a bar of 0.40 and 0.20 for predicting no change, though it beat that against devices"}}, "limits": "This is an ideal, clean and static contact to an undoped sheet, unlike a metal that is evaporated straight onto one. The free sheet's edges are moved rigidly, which leaves out the contact's screening of the gap and the mixing of their states. Barriers read from transistors can be far lower. Only pure Fe, Co and Ni have spin, and no charge density wave is looked for, though a contact's free top layer can relax into one. The sheet can shift one thin slab's work function by up to about 0.3 eV.", "definitions": "The electron barrier is the sheet's conduction edge less the Fermi level, and the hole barrier the Fermi level less its valence edge. The spacing is between the two facing planes of atoms. The work of separation parts the two without letting either relax.", "free_sheet": {"structure": "GaSe type", "lattice_A": [3.75, 3.75], "ionisation_energy_eV": 6.312, "electron_affinity_eV": 3.324}, "values": {"electron_barrier_eV": 1.026, "hole_barrier_eV": 1.962, "work_function_of_slab_underside_eV": 4.755, "work_function_of_bare_top_face_eV": 4.529, "vacuum_level_change_on_adding_sheet_eV": -0.162, "rigid_work_of_separation_J_per_m2": 0.292, "spacing_between_outer_planes_A": 3.228}, "cells": [{"contact_thickness": "6 planes", "contact_strains": [0.0277, -0.0132], "area_A2": 60.9, "weight": 0.5, "values": {"electron_barrier_eV": 1.002, "hole_barrier_eV": 1.986, "work_function_of_slab_underside_eV": 4.686, "work_function_of_bare_top_face_eV": 4.535, "vacuum_level_change_on_adding_sheet_eV": -0.195, "rigid_work_of_separation_J_per_m2": 0.322, "spacing_between_outer_planes_A": 3.068}, "largest_force_eV_per_A": 0.029, "structure_from_learned_potential": {"cell_A": [[-0.0, 6.496, 0.0], [-9.376, -3.248, 0.0], [0.0, 0.0, 31.344]], "symbols": ["Ga", "Ga", "Se", "Se", "Ga", "Ga", "Se", "Se", "Ga", "Ga", "Se", "Se", "Ga", "Ga", "Se", "Se", "Ga", "Ga", "Se", "Se", "Ga", "Ga", "Ga", "Ga", "Ga", "Ga", "Ga", "Ga", "Ga", "Ga", "Ga", "Ga", "Ga", "Ga", "Ga", "Ga", "Ga", "Ga", "Ga", "Ga", "Ga", "Ga", "Ga", "Ga", "Ga", "Ga", "Ga", "Ga", "Ga", "Ga", "Ga", "Ga", "Ga", "Ga", "Ga", "Ga"], "positions_A": [[-9.833, 2.848, 23.162], [-9.831, 2.846, 20.719], [-9.832, 5.016, 24.331], [-9.832, 5.018, 19.565], [-6.08, 2.852, 23.184], [-6.079, 2.854, 20.739], [-6.08, 5.022, 24.342], [-6.081, 5.012, 19.558], [-7.956, 6.098, 23.166], [-7.955, 6.103, 20.722], [-7.959, 8.264, 24.341], [-7.944, 8.266, 19.56], [-2.333, 2.854, 23.168], [-2.332, 2.862, 20.723], [-2.333, 5.02, 24.337], [-2.336, 5.022, 19.548], [-4.208, 6.102, 23.165], [-4.205, 6.106, 20.719], [-4.203, 8.264, 24.344], [-4.206, 8.276, 19.555], [-2.983, 3.11, 15.652], [0.035, 0.01, 16.512], [-6.262, 0.012, 16.353], [-0.54, 3.808, 16.557], [-6.896, 3.954, 15.606], [-3.628, 0.539, 16.304], [-4.595, -1.551, 14.744], [-1.427, 1.408, 14.658], [-7.986, 1.641, 14.774], [-1.882, 5.392, 14.775], [-8.498, -0.857, 14.67], [-5.283, 2.097, 14.755], [-1.563, 4.872, 12.343], [-7.813, -1.624, 12.343], [-4.688, 1.624, 12.343], [-8.345, 2.177, 12.343], [-5.22, -1.071, 12.343], [-2.094, 2.177, 12.343], [-3.125, 0.0, 10.906], [0.0, 3.248, 10.906], [-6.25, 3.248, 10.906], [-0.532, 0.553, 10.906], [-6.782, 0.553, 10.906], [-3.657, 3.8, 10.906], [-9.376, -3.248, 8.488], [-6.25, 0.0, 8.488], [-3.125, 3.248, 8.488], [-6.782, 3.8, 8.488], [-3.657, 0.553, 8.488], [-0.532, 3.8, 8.488], [-1.563, 1.624, 7.0], [-7.813, 1.624, 7.0], [-4.688, -1.624, 7.0], [-8.345, -1.071, 7.0], [-5.22, 2.177, 7.0], [-2.094, 5.424, 7.0]]}, "structure_after_dft": {"cell_A": [[-0.0, 6.496, 0.0], [-9.376, -3.248, 0.0], [0.0, 0.0, 31.344]], "symbols": ["Ga", "Ga", "Se", "Se", "Ga", "Ga", "Se", "Se", "Ga", "Ga", "Se", "Se", "Ga", "Ga", "Se", "Se", "Ga", "Ga", "Se", "Se", "Ga", "Ga", "Ga", "Ga", "Ga", "Ga", "Ga", "Ga", "Ga", "Ga", "Ga", "Ga", "Ga", "Ga", "Ga", "Ga", "Ga", "Ga", "Ga", "Ga", "Ga", "Ga", "Ga", "Ga", "Ga", "Ga", "Ga", "Ga", "Ga", "Ga", "Ga", "Ga", "Ga", "Ga", "Ga", "Ga"], "positions_A": [[-9.847, 2.811, 22.948], [-9.84, 2.813, 20.514], [-9.842, 4.98, 24.101], [-9.842, 4.973, 19.328], [-6.086, 2.809, 22.979], [-6.085, 2.804, 20.55], [-6.096, 4.988, 24.113], [-6.087, 4.963, 19.358], [-7.969, 6.062, 22.939], [-7.968, 6.065, 20.501], [-7.976, 8.22, 24.114], [-7.95, 8.236, 19.348], [-2.342, 2.819, 22.946], [-2.335, 2.826, 20.508], [-2.349, 4.982, 24.108], [-2.349, 4.99, 19.332], [-4.224, 6.072, 22.953], [-4.214, 6.07, 20.517], [-4.204, 8.228, 24.128], [-4.212, 8.237, 19.346], [-3.012, 3.19, 15.963], [0.023, -0.019, 16.401], [-6.334, 0.116, 16.602], [-0.515, 3.868, 16.735], [-6.938, 4.018, 15.743], [-3.707, 0.575, 16.204], [-4.674, -1.576, 14.916], [-1.508, 1.452, 14.839], [-7.799, 1.65, 14.862], [-1.99, 5.401, 14.879], [-8.566, -0.792, 14.826], [-5.263, 2.22, 14.858], [-1.563, 4.872, 12.466], [-7.813, -1.624, 12.466], [-4.688, 1.624, 12.466], [-8.345, 2.177, 12.466], [-5.22, -1.071, 12.466], [-2.094, 2.177, 12.466], [-3.125, 0.0, 11.039], [0.0, 3.248, 11.039], [-6.25, 3.248, 11.039], [-0.532, 0.553, 11.039], [-6.782, 0.553, 11.039], [-3.657, 3.8, 11.039], [-9.376, -3.248, 8.61], [-6.25, 0.0, 8.61], [-3.125, 3.248, 8.61], [-6.782, 3.8, 8.61], [-3.657, 0.553, 8.61], [-0.532, 3.8, 8.61], [-1.563, 1.624, 7.114], [-7.813, 1.624, 7.114], [-4.688, -1.624, 7.114], [-8.345, -1.071, 7.114], [-5.22, 2.177, 7.114], [-2.094, 5.424, 7.114]]}}, {"contact_thickness": "8 planes", "contact_strains": [0.0277, -0.0132], "area_A2": 60.9, "weight": 0.5, "values": {"electron_barrier_eV": 1.05, "hole_barrier_eV": 1.937, "work_function_of_slab_underside_eV": 4.824, "work_function_of_bare_top_face_eV": 4.522, "vacuum_level_change_on_adding_sheet_eV": -0.128, "rigid_work_of_separation_J_per_m2": 0.262, "spacing_between_outer_planes_A": 3.389}, "largest_force_eV_per_A": 0.012, "structure_from_learned_potential": {"cell_A": [[-0.0, 6.496, 0.0], [-9.376, -3.248, 0.0], [0.0, 0.0, 35.11]], "symbols": ["Ga", "Ga", "Se", "Se", "Ga", "Ga", "Se", "Se", "Ga", "Ga", "Se", "Se", "Ga", "Ga", "Se", "Se", "Ga", "Ga", "Se", "Se", "Ga", "Ga", "Ga", "Ga", "Ga", "Ga", "Ga", "Ga", "Ga", "Ga", "Ga", "Ga", "Ga", "Ga", "Ga", "Ga", "Ga", "Ga", "Ga", "Ga", "Ga", "Ga", "Ga", "Ga", "Ga", "Ga", "Ga", "Ga", "Ga", "Ga", "Ga", "Ga", "Ga", "Ga", "Ga", "Ga", "Ga", "Ga", "Ga", "Ga", "Ga", "Ga", "Ga", "Ga", "Ga", "Ga", "Ga", "Ga"], "positions_A": [[-9.828, 2.845, 26.927], [-9.824, 2.843, 24.484], [-9.827, 5.014, 28.095], [-9.825, 5.016, 23.334], [-6.075, 2.851, 26.95], [-6.073, 2.852, 24.504], [-6.074, 5.02, 28.11], [-6.076, 5.01, 23.323], [-7.949, 6.097, 26.933], [-7.948, 6.102, 24.489], [-7.954, 8.263, 28.107], [-7.938, 8.264, 23.324], [-2.329, 2.853, 26.934], [-2.327, 2.861, 24.49], [-2.328, 5.019, 28.102], [-2.331, 5.02, 23.314], [-4.204, 6.101, 26.93], [-4.201, 6.106, 24.484], [-4.198, 8.263, 28.11], [-4.2, 8.274, 23.318], [-2.993, 3.112, 19.418], [0.028, 0.0, 20.283], [-6.272, 0.009, 20.124], [-0.552, 3.796, 20.321], [-6.902, 3.94, 19.389], [-3.636, 0.532, 20.063], [-4.609, -1.555, 18.513], [-1.429, 1.415, 18.43], [-7.998, 1.635, 18.539], [-1.888, 5.395, 18.542], [-8.492, -0.868, 18.437], [-5.288, 2.092, 18.523], [-1.563, 4.872, 16.114], [-7.813, -1.624, 16.114], [-4.688, 1.624, 16.114], [-8.345, 2.177, 16.114], [-5.22, -1.071, 16.114], [-2.094, 2.177, 16.114], [-3.125, 0.0, 14.699], [0.0, 3.248, 14.699], [-6.25, 3.248, 14.699], [-0.532, 0.553, 14.699], [-6.782, 0.553, 14.699], [-3.657, 3.8, 14.699], [-9.376, -3.248, 12.322], [-6.25, 0.0, 12.322], [-3.125, 3.248, 12.322], [-6.782, 3.8, 12.322], [-3.657, 0.553, 12.322], [-0.532, 3.8, 12.322], [-1.563, 1.624, 10.898], [-7.813, 1.624, 10.898], [-4.688, -1.624, 10.898], [-8.345, -1.071, 10.898], [-5.22, 2.177, 10.898], [-2.094, 5.424, 10.898], [-7.813, -1.624, 8.486], [-4.688, 1.624, 8.486], [-1.563, 4.872, 8.486], [-5.22, -1.071, 8.486], [-2.094, 2.177, 8.486], [-8.345, 2.177, 8.486], [-9.376, 0.0, 7.0], [-6.25, 3.248, 7.0], [-3.125, 0.0, 7.0], [-6.782, 0.553, 7.0], [-3.657, 3.8, 7.0], [-0.532, 0.553, 7.0]]}, "structure_after_dft": {"cell_A": [[-0.0, 6.496, 0.0], [-9.376, -3.248, 0.0], [0.0, 0.0, 35.11]], "symbols": ["Ga", "Ga", "Se", "Se", "Ga", "Ga", "Se", "Se", "Ga", "Ga", "Se", "Se", "Ga", "Ga", "Se", "Se", "Ga", "Ga", "Se", "Se", "Ga", "Ga", "Ga", "Ga", "Ga", "Ga", "Ga", "Ga", "Ga", "Ga", "Ga", "Ga", "Ga", "Ga", "Ga", "Ga", "Ga", "Ga", "Ga", "Ga", "Ga", "Ga", "Ga", "Ga", "Ga", "Ga", "Ga", "Ga", "Ga", "Ga", "Ga", "Ga", "Ga", "Ga", "Ga", "Ga", "Ga", "Ga", "Ga", "Ga", "Ga", "Ga", "Ga", "Ga", "Ga", "Ga", "Ga", "Ga"], "positions_A": [[-9.823, 2.749, 26.909], [-9.819, 2.751, 24.477], [-9.819, 4.922, 28.056], [-9.824, 4.931, 23.335], [-6.053, 2.748, 26.926], [-6.049, 2.745, 24.493], [-6.063, 4.92, 28.075], [-6.062, 4.906, 23.318], [-7.934, 6.003, 26.911], [-7.932, 6.008, 24.48], [-7.944, 8.168, 28.07], [-7.926, 8.175, 23.321], [-2.331, 2.76, 26.916], [-2.334, 2.768, 24.482], [-2.322, 4.924, 28.075], [-2.328, 4.927, 23.302], [-4.195, 6.013, 26.913], [-4.191, 6.014, 24.475], [-4.187, 8.164, 28.098], [-4.188, 8.171, 23.287], [-2.985, 3.28, 19.288], [-0.061, -0.029, 20.497], [-6.376, 0.16, 20.35], [-0.521, 3.774, 20.445], [-7.088, 3.982, 19.727], [-3.795, 0.615, 19.233], [-4.867, -1.626, 18.608], [-1.341, 1.516, 18.598], [-8.081, 1.743, 18.596], [-1.728, 5.457, 18.558], [-8.389, -0.76, 18.43], [-5.493, 2.307, 18.488], [-1.563, 4.872, 16.15], [-7.813, -1.624, 16.15], [-4.688, 1.624, 16.15], [-8.345, 2.177, 16.15], [-5.22, -1.071, 16.15], [-2.094, 2.177, 16.15], [-3.125, 0.0, 14.723], [0.0, 3.248, 14.723], [-6.25, 3.248, 14.723], [-0.532, 0.553, 14.723], [-6.782, 0.553, 14.723], [-3.657, 3.8, 14.723], [-9.376, -3.248, 12.328], [-6.25, 0.0, 12.328], [-3.125, 3.248, 12.328], [-6.782, 3.8, 12.328], [-3.657, 0.553, 12.328], [-0.532, 3.8, 12.328], [-1.563, 1.624, 10.897], [-7.813, 1.624, 10.897], [-4.688, -1.624, 10.897], [-8.345, -1.071, 10.897], [-5.22, 2.177, 10.897], [-2.094, 5.424, 10.897], [-7.813, -1.624, 8.481], [-4.688, 1.624, 8.481], [-1.563, 4.872, 8.481], [-5.22, -1.071, 8.481], [-2.094, 2.177, 8.481], [-8.345, 2.177, 8.481], [-9.376, 0.0, 6.96], [-6.25, 3.248, 6.96], [-3.125, 0.0, 6.96], [-6.782, 0.553, 6.96], [-3.657, 3.8, 6.96], [-0.532, 0.553, 6.96]]}}], "notes_on_the_results": {"notes": ["in the first cell, the contact's top atoms have rearranged, by up to 0.52 Å over the learned potential's relaxation and DFT's, while the slab's underside was held flat, so the barriers include any change that this makes in the contact", "in the second cell, the contact's top atoms have rearranged, by up to 0.77 Å over the learned potential's relaxation and DFT's, while the slab's underside was held flat, so the barriers include any change that this makes in the contact"]}, "run_times": ["starting structure from the learned potential PET-MAD, 2 runs (56 to 68 atoms): 58 to 62 s each on 16 vCPUs (AMD EPYC).", "r²SCAN+rVV10 relaxation in our DFT code, 2 runs (56 to 68 atoms): 468 to 1,463 s each on 16 vCPUs (AMD EPYC).", "r²SCAN+rVV10 single point in our DFT code (56 atoms): 126 s on 16 vCPUs (AMD EPYC).", "r²SCAN+rVV10 single points on the whole and its two parts in our DFT code, 2 runs (56 to 68 atoms): 126 to 275 s each on 16 vCPUs (AMD EPYC, Intel Xeon).", "r²SCAN+rVV10 single point in our DFT code (68 atoms): 153 s on 60 vCPUs (AMD EPYC).", "single point in r²SCAN+rVV10, in our DFT code (36 atoms): 90 s on 8 vCPUs (AMD EPYC).", "single point in r²SCAN+rVV10, in our DFT code (48 atoms): 97 s on 16 vCPUs (Intel Xeon)."]}